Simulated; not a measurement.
{"material": "amorphous As₃₅Te₆₅", "family": "infrared chalcogenide glasses", "design": {"base": "Te", "second": "As", "second_percent": 35, "third": null, "third_percent": 0, "fourth": null, "fourth_percent": 0}, "nominal_atomic_percent": {"As": 35.0, "Te": 65.0}, "method": "One cell of this glass. A learned potential (a NEP) made a melt of about 99 atoms at 1400 K. The DFT code then cooled it on r²SCAN+rVV10's own forces, from 1200 to 300 K at 14 K/ps under 0.3 GPa, at Γ, with large-core PAW datasets, a cutoff of 300 eV, a smearing of 0.15 eV, steps of 12 fs and a loose convergence of the electrons. It then relaxed the atoms and the volume at 0 K, with its usual datasets. One cell's values scatter about the glass's. The load was chosen to bring six trial glasses near their measured densities when a learned potential cooled them. So fast a quench leaves more disorder than a real glass has, and the composition may really crystallise or unmix. The DFT code calculated the cells in r²SCAN+rVV10 at Γ, without spin. A cell counts as relaxed if no force is over 0.15 eV/Å. A learned potential proposes how the ions follow a strain or a field, and directions in which it slides are pinned. That can leave one cell's modulus a fifth too high. The moduli are Voigt's averages, an upper bound. Neighbours are counted within 0.4 Å of the sum of their covalent radii but not across four-membered rings, and their means are over the atoms. The mean bond length averages each kind of bond's median. The formation energy is from the elements' crystals, in the same build and at the same cutoff but on their own k-meshes, with no correction. The electrons' responses are plain r²SCAN's. ε∞ and the Born charges are by perturbation theory, on a shifted 2×2×2 mesh. The spectrum is the DFT code's, of independent electrons on a 2×2×2 mesh, with the empty bands raised by HSE06's shift. Tauc's line is fitted where α is 100,000 to 400,000 per cm. The index is at 1550 nm, from that spectrum alone. The index leaves out the defects' absorption, below the Tauc gap or under 0.25 eV in r²SCAN. From that cut up to the foot of the range of Tauc's fit, or to 0.2 eV above the cut if that is higher, ε₂ is capped by a curve of Tauc's form, (1 − cut/E)², which is scaled to meet the spectrum there, so that ε₂ falls to zero with no step. That shape is a choice. The cut, and the share of ε₂ that the cap keeps, are the whole glass's. A nearly gapless cell's index can be a fifth from the others'. In plain r²SCAN this cell's gap is 0.87 eV at Γ, but 0.68 eV on the spectrum's mesh, so a gap at Γ overstates its band gap.", "check_against_measurements": "None of these values has been checked against measurements.", "atoms_in_the_cell": {"As": 34, "Te": 63}, "density_g_per_cm3": 5.262, "youngs_modulus_gpa": null, "mean_coordination": 2.392, "mean_bond_length_angstrom": 2.657, "formation_energy_ev_per_atom": 0.113, "static_dielectric_constant": 20.893, "refractive_index": 3.877, "tauc_gap_ev": 0.88, "bulk_modulus_gpa": null, "shear_modulus_gpa": null, "electronic_dielectric_constant": 13.822, "hse06_gap_between_levels_at_gamma_ev": 1.229, "failures": [], "structure_relaxed_by_dft": {"cubic_cell_side_angstrom": 14.949, "positions_angstrom": {"As": [[6.549, 1.518, 10.397], [14.336, 12.004, 10.887], [2.093, 14.434, 11.569], [4.689, 2.686, 11.524], [6.955, 6.189, 2.208], [6.321, 5.377, 10.668], [12.627, 14.534, 9.901], [10.407, 13.848, 4.754], [7.652, 3.566, 9.542], [12.088, 12.775, 11.575], [6.552, 3.54, 7.332], [5.413, 7.722, 3.423], [3.504, 10.75, 4.06], [0.12, 9.682, 5.921], [7.482, 4.624, 14.349], [3.997, 0.612, 12.752], [3.051, 12.902, 2.938], [10.79, 11.139, 10.216], [11.803, 0.707, 1.641], [14.145, 7.042, 9.404], [2.677, 7.23, 6.379], [7.044, 10.383, 12.207], [12.712, 2.477, 8.177], [0.882, 7.651, 4.723], [3.062, 7.478, 10.725], [6.911, 13.923, 3.642], [12.367, 5.579, 10.537], [5.679, 2.988, 13.813], [2.164, 11.087, 6.11], [11.515, 9.207, 11.625], [11.002, 1.453, 9.723], [3.566, 9.383, 7.202], [11.781, 13.173, 8.038], [14.76, 3.265, 2.074]], "Te": [[5.803, 10.231, 9.898], [13.627, 3.24, 10.516], [11.281, 2.84, 4.487], [14.015, 11.106, 3.953], [14.931, 0.663, 8.354], [6.466, 0.03, 1.23], [3.534, 4.509, 14.133], [9.052, 0.082, 8.428], [9.635, 1.991, 2.407], [0.983, 5.853, 10.909], [4.562, 5.904, 5.107], [6.54, 6.96, 13.59], [8.86, 12.217, 11.715], [10.621, 11.361, 5.598], [12.628, 14.643, 6.031], [12.478, 8.327, 3.839], [10.646, 6.026, 0.024], [13.982, 0.841, 13.409], [4.519, 1.968, 7.902], [2.959, 1.724, 4.095], [14.884, 5.069, 0.179], [8.074, 1.643, 6.276], [13.753, 11.396, 8.374], [6.955, 11.438, 2.732], [1.861, 9.254, 9.205], [0.743, 2.28, 6.199], [10.715, 10.103, 13.943], [11.243, 13.183, 2.36], [2.347, 1.992, 14.37], [8.94, 5.916, 3.876], [7.909, 8.21, 0.76], [9.695, 8.654, 4.051], [9.288, 3.83, 12.597], [4.551, 6.181, 8.888], [0.742, 13.537, 4.042], [6.766, 3.465, 3.929], [8.067, 12.282, 0.364], [1.8, 9.225, 2.656], [2.84, 13.763, 9.115], [11.844, 6.951, 6.42], [8.167, 11.546, 6.921], [1.916, 4.197, 3.352], [12.544, 4.124, 14.076], [0.037, 14.514, 0.741], [12.949, 4.671, 3.361], [14.51, 11.948, 14.712], [12.355, 8.192, 0.106], [14.358, 5.928, 6.974], [2.494, 3.85, 7.727], [2.197, 11.196, 14.61], [6.996, 9.148, 6.255], [8.25, 1.259, 12.43], [8.094, 7.328, 10.345], [10.9, 4.912, 8.493], [8.511, 7.207, 7.636], [3.721, 7.643, 1.407], [5.747, 12.176, 13.638], [5.499, 12.909, 9.265], [14.107, 9.634, 11.971], [2.852, 11.929, 12.033], [5.023, 2.284, 2.131], [4.582, 13.832, 4.895], [11.335, 0.186, 14.08]]}}, "notes_on_the_results": {"why_null": "Values of youngs_modulus_gpa, bulk_modulus_gpa and shear_modulus_gpa that aren't known to be sound are left out."}, "run_times": ["melt and quench on a learned NEP in LAMMPS, and an anneal on PET-MAD-S 1.6, of which only 4 hot melts are used here, 6 runs (97 to 102 atoms): 1,235 to 1,303 s each on 4 vCPUs (AMD EPYC).", "r²SCAN+rVV10 dynamics in the DFT code, for one of a quench's four stages, 16 runs (97 to 102 atoms): 158 to 215 s each on one H100.", "r²SCAN+rVV10 relaxation, 4 runs (97 to 102 atoms): 115 to 638 s each on 8 vCPUs (AMD EPYC, Intel Xeon).", "r²SCAN optical spectrum and HSE06 levels in the DFT code, 4 runs (97 to 102 atoms): 138 to 212 s each on 16 vCPUs (AMD EPYC, Intel Xeon).", "r²SCAN+rVV10 elastic constants in the DFT code, with the ions' moves proposed by the learned potential PET-MAD-S 1.6, 4 runs (97 to 102 atoms): 270 to 950 s each on 16 vCPUs (AMD EPYC, Intel Xeon).", "r²SCAN response to a field in the DFT code, 4 runs (97 to 102 atoms): 24 to 45 s each on one H100.", "r²SCAN+rVV10 force constants in the DFT code, along moves proposed by the learned potential PET-MAD-S 1.6, 4 runs (97 to 102 atoms): 157 to 196 s each on 16 vCPUs (AMD EPYC)."]}